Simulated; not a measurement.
{"film": "amorphous In–Ga–Zn oxide (In:Ga:Zn = 1:2:1)", "defect": "one added H", "series": "Added H atoms in amorphous In–Ga–Zn oxide (In:Ga:Zn = 1:2:1), from site to site", "method": "Plane-wave PAW DFT in our DFT code, at the one k-point (¼, ¼, ¼) and at the film's own fixed lattice. r²SCAN found the structures, with the middle of a smooth cutoff at 330 eV in the searches and then at 540 eV. HSE06, DD-PBE0 and HISS are single points at those structures, at 510 eV. DD-PBE0 has 1/ε∞ = 0.287 of exact exchange, by the film's calculated ε∞, and HISS is a double range-separated hybrid. An even number of electrons was relaxed without spin, and then tested for a lower magnetic state in r²SCAN, but in the hybrids only at saddles with a narrow gap. \"HSE06, relaxed\" is no single point, but has each structure converged again in HSE06. At each charge DFT relaxed starting structures about the site, and for a full shell that stayed there a learned potential proposed more. The lowest form at the site was taken, which needn't be the lowest in the cell. Where hops were searched, it then settled, step by step, into any lower minimum that it reaches with its electrons kept, either over less than 0.2 eV or, if that minimum is no hop away, by a way no higher than its lowest hop. Values are for the settled form unless they say otherwise. H was searched throughout one sphere, of radius 3.5 Å about an O, so its forms lie at different places. At +1 it's a hydroxyl. At −1 it was searched as H⁻ on metal, and separately as a hydroxyl beside two electrons that metals trap within 4.2 Å of the H, and a level takes the lower of those in each method unless it says otherwise. That second search mostly began by drawing two metals together as the O between them made way. It had no learned potential, hops or settling, so how fast its form arises is unknown, and charge 0 wasn't started from it. A hop moves an O or H by over 1.5 Å to another site, or changes what an H is bonded to. It keeps any trapped electrons at every minimum and saddle on its way, and in r²SCAN has a barrier back of at least 0.15 eV. Its barrier is r²SCAN's highest saddle over the start, with no zero-point energy or correction for images. Where it has several, those within 0.1 eV of that one were tested too, and some lower ones, as where its prefactor is large. Its rate adds the waiting time over any of them that lengthens the wait by a quarter or more in some method. An untested one may still be the slowest. A rate is along that one way, and counts no time in any minimum but the start. A hop's end may fall further. A single hop may be undone, so these aren't the activation energies of diffusion. Climbing-image nudged elastic bands (NEBs) ran towards the likeliest neighbouring minima. A saddle was sought at each hump, and any that converged was relaxed down both sides, until saddles, or NEBs with no hump, joined the two ends, or a few rounds had run. The lowest hops found are given, with each sort of end in turn. Rates are from harmonic transition-state theory with quantum modes and no thermal expansion, times Skodje and Truhlar's tunnelling factor for a parabolic barrier. A prefactor is one saddle's rate divided by exp(−barrier/kT), so it includes the zero-point energy, which the barrier leaves out. Every method's rate has r²SCAN's prefactor, in which any other mode within 15 cm⁻¹ of zero counts as 15. The modes are the whole cell's, at the lower cutoff. Structures and charges are r²SCAN's. In, Ga and Zn count as bonded to O within 2.65, 2.35 and 2.5 Å, and to H within 2.45, 2.2 and 2.25. A bond to O is broken or made if it passes that by 0.15 Å on both sides. Coordinates are in Å from the O, the vacant site, the H or the middle of two H.", "film's_making": "The film is modelled by 8 cubic, periodic and stoichiometric cells of 171 atoms, with no surface and no hydrogen of their own. A learned potential cooled each from a melt, at 10 K/ps from 1,900 to 700 K, at no pressure. r²SCAN relaxed the cells to zero pressure, though a cube keeps a shear stress of about 1 GPa, and aged them: it put a vacancy (neutral, and +2) or a proton at each O, or a hydride beside each metal atom, relaxed, undid that and relaxed again, and kept any form that was over 0.04 eV lower with no O–O or metal–metal bond. A wider search can still find lower ones. A sputtered or ALD film isn't made so, and its structure may differ.", "known_errors": "At 34 sites r²SCAN's search was repeated with twice the effort and another seed. Of their 50 lowest barriers, 37 stayed within 0.05 eV. The rest moved by a median of 24%, and three several-fold, mostly as the defect began in another form. At the full cutoff and with opposite finite differences, 12 hops' r²SCAN prefactors moved by 0.08 of a decade (root mean square; 20%), but the harmonic approximation itself wasn't tested. Converged again in cells eight times as large, in r²SCAN at the lower cutoff, 61 barriers moved by 0.10 eV (root mean square; 12% of their mean), and most where the defect rearranges the film widely. Nine more had saddles whose filled level lay over r²SCAN's conduction edge or within 0.3 eV of it, and at least four of those ionised. Even with their electrons kept at the defect, the nine fell by 25% on average (17% in HSE06 at those structures), and two by over 75%. At the same structures, 31 r²SCAN barriers differed in VASP by 0.05 eV (root mean square; 6%). Against the RPA at the same structures, 36 barriers of defects with H were on average 12% lower in r²SCAN, and 7 to 8% in HSE06 and DD-PBE0, while HISS's scattered by 12%. For 24 of bare vacancies, the root mean square difference was 5% in HSE06 and DD-PBE0, 10% in r²SCAN and 14% in HISS. ", "lab_check": "We found no measurement of single hops in a film, or of H⁻'s, so only H⁺'s long-range diffusion was tested. For H⁺ in crystalline In₂O₃, HSE06's diffusivity at 450 °C was 6 times the measured one, within our bar of 30 times, but its activation energy was 44% (0.21 eV) too high, which misses our bar of 25%. In amorphous InGaZnO₄, HSE06's diffusivity (a geometric mean of eight cells) was off from four measured ones by a factor of 12 (from the logarithms' root mean square), within the bar of 30, being about 12 times too low at 100 °C and 19 times too high at 400. Its activation energy was 54% (0.44 eV) over the slope through those four, which misses the bar of 25%, and the other methods' were 46 to 68% over. The search was widened after the first comparison, in which HSE06 had a factor of 14 and 61%. The four are from one study, by way of a later paper's figure, of films rich in H whose ratio we took to be 1:1:1, and don't lie on one line: deuterium's slope up to 200 °C is 0.89 eV, and H's from 300 °C is 1.29. In crystalline ZnO, where we set no bar as measured slopes disagree, HSE06's diffusivity at 300 °C was about 85 times two measured ones, which traps may lower. Models of films' anneals and transistors' drift that were built on like calculations have missed their tests against measurements.", "cell": {"atoms": "In18 Ga36 Zn18 O99", "side_Å": 12.86, "film's_density_g/cm³": 5.66}, "site": "cell 1, site 142, an O that was chosen at random, apart from its cell's others", "charges": [{"charge": "+1", "start": {"hydrogen_is": "a hydroxyl", "hydrogen": [{"nearest_O_Å": 0.978, "next_O_Å": 1.95, "between_those_O_Å": 2.89, "nearest_O's_metals": "Zn at 2.02 Å (5 O), Zn at 2.19 Å (4 O), In at 2.21 Å (5 O)", "Bader_charge_e": 0.6}]}, "search": "34 relaxations at neighbouring places, 64 NEBs and 61 saddles", "hops": [{"hop": "the proton moves to another O", "saddles_on_the_way": 2, "at_the_highest": "H turns on its O", "H_moves_Å": [3.55], "film's_change": {"furthest_move": "O by 1.46 Å", "move_over_0.5_Å": "12 O, 1 In, 3 Ga and 2 Zn", "bonds_broken": "1 In–O, 3 Ga–O and 4 Zn–O", "bonds_made": "2 In–O, 5 Ga–O and 5 Zn–O"}, "saddle": {"its_unstable_mode_moves_most": "H", "hydrogen": [{"nearest_O_Å": 0.965, "next_O_Å": 2.42, "between_those_O_Å": 3.05, "nearest_O's_metals": "Ga at 2.14 Å (5 O), In at 2.16 Å (5 O)", "Bader_charge_e": 0.55}], "atoms_within_3.5_Å_of_the_moving_H_xyz": "H 0.00 0.00 0.00; O 0.49 0.78 0.29; Zn -1.54 0.54 -1.51; O -2.41 -0.13 0.02; O 0.14 0.91 -2.34; In 0.62 0.66 2.44; Ga 1.71 1.42 -1.36; Zn -1.75 -1.65 1.33; O 2.03 -1.79 -0.65; O -1.48 -0.05 2.55; Ga 1.44 -2.50 0.97; Ga -0.21 3.01 0.59; O -0.31 -2.84 1.17; O 1.70 -1.19 2.31; O -1.71 2.44 1.55; Ga -2.88 1.01 1.43; O 3.13 1.25 -0.11; O 0.90 3.18 -1.02", "imaginary_wavenumber_cm⁻¹": 116}, "end": {"hydrogen_is": "a hydroxyl", "hydrogen": [{"nearest_O_Å": 0.982, "next_O_Å": 1.92, "between_those_O_Å": 2.87, "nearest_O's_metals": "Zn at 2.00 Å (4 O), In at 2.12 Å (6 O), Ga at 2.21 Å (5 O)", "Bader_charge_e": 0.61}]}, "end_over_the_start_eV": {"r²SCAN": 0.12, "HSE06": 0.3, "DD-PBE0": 0.37, "HISS": 0.66, "HSE06, relaxed": 0.29}, "barrier_eV": {"r²SCAN": 0.62, "HSE06": 0.74, "DD-PBE0": 0.78, "HISS": 0.97, "HSE06, relaxed": 0.73}, "barrier's_range_across_methods": {"eV": 0.34, "percent_of_their_mean": 45}, "repeats": [{"method": "Exact exchange with RPA correlation in our DFT code, on r²SCAN's orbitals, with a screening cutoff of 200 eV and at the same k-point and structures. The program warns of so coarse a mesh, but in one InGaZnO₄ cell a 2×2×2 one moved a level and two barriers by under 0.01 eV (about 1% of a barrier).", "barrier_eV": 0.68}], "zero-point_change_eV": -0.07, "other_saddles_that_slow_it": [{"over_r²SCAN's_highest_eV": {"r²SCAN": -0.06, "HSE06": 0.04, "DD-PBE0": 0.08, "HISS": 0.27}, "imaginary_wavenumber_cm⁻¹": 229, "zero-point_change_eV": -0.19, "prefactor_THz": {"100 °C": 8300.0, "250 °C": 2300.0, "400 °C": 1200.0}}], "rates": {"100 °C": {"prefactor_THz": 49.0, "log10_of_the_rate_per_second": {"r²SCAN": 5.3, "HSE06": 3.7, "DD-PBE0": 3.2, "HISS": -0.7, "HSE06, relaxed": 3.8}, "range_in_decades": 6.0, "H's_rate_over_D's": 1.2}, "250 °C": {"prefactor_THz": 38.0, "log10_of_the_rate_per_second": {"r²SCAN": 7.6, "HSE06": 6.4, "DD-PBE0": 6.0, "HISS": 3.4, "HSE06, relaxed": 6.5}, "range_in_decades": 4.1, "H's_rate_over_D's": 1.1}, "400 °C": {"prefactor_THz": 35.0, "log10_of_the_rate_per_second": {"r²SCAN": 8.9, "HSE06": 8.0, "DD-PBE0": 7.7, "HISS": 5.7, "HSE06, relaxed": 8.0}, "range_in_decades": 3.1, "H's_rate_over_D's": 1.1}}, "notes": ["Its rates, and H's over D's (in r²SCAN), count the other saddle given too, while the barrier and the prefactor beside them are those of r²SCAN's highest alone. A height over it is from single points at both saddles, as the search left them, with spin tested only at a narrow gap. Relaxed HSE06 takes HSE06's."]}, {"hop": "the proton moves to another O", "saddles_on_the_way": 3, "at_the_highest": "a rearrangement on the way", "H_moves_Å": [1.52], "film's_change": {"furthest_move": "O by 1.42 Å", "move_over_0.5_Å": "7 O and 1 Ga", "bonds_broken": "1 Ga–O and 1 Zn–O", "bonds_made": "4 Ga–O and 2 Zn–O"}, "saddle": {"its_unstable_mode_moves_most": "O", "hydrogen": [{"nearest_O_Å": 0.987, "next_O_Å": 1.97, "between_those_O_Å": 2.93, "nearest_O's_metals": "Ga at 1.95 Å (4 O), Ga at 2.11 Å (4 O), In at 2.64 Å (5 O)", "Bader_charge_e": 0.6}], "moving_O's_metals": "Ga at 1.86 Å (5 O), Zn at 1.89 Å (5 O), Zn at 1.93 Å (4 O)", "atoms_within_3.5_Å_of_the_moving_O_xyz": "O 0.00 0.00 0.00; Ga 1.27 1.04 0.88; Zn -1.63 -0.12 0.95; Zn 0.20 -0.67 -1.80; H 0.82 -1.42 1.09; O -0.22 0.66 2.45; Zn -1.14 2.41 -0.30; O 2.46 0.89 -0.64; O -2.55 1.02 -1.01; O 1.40 -2.16 1.39; O 1.61 -1.95 -1.50; O 0.47 2.77 1.04; O -2.59 -1.68 -0.11; O -1.48 -1.52 -2.44; Ga -2.94 -0.66 -1.64; O 0.11 0.43 -3.43", "imaginary_wavenumber_cm⁻¹": 85}, "end": {"hydrogen_is": "a hydroxyl", "hydrogen": [{"nearest_O_Å": 0.988, "next_O_Å": 1.82, "between_those_O_Å": 2.79, "nearest_O's_metals": "Ga at 1.98 Å (5 O), Zn at 2.00 Å (5 O), Zn at 2.03 Å (4 O)", "Bader_charge_e": 0.61}]}, "end_over_the_start_eV": {"r²SCAN": 0.51, "HSE06": 0.64, "DD-PBE0": 0.69, "HISS": 0.93, "HSE06, relaxed": 0.63}, "barrier_eV": {"r²SCAN": 0.85, "HSE06": 0.98, "DD-PBE0": 1.03, "HISS": 1.27, "HSE06, relaxed": 0.97}, "barrier's_range_across_methods": {"eV": 0.42, "percent_of_their_mean": 41}, "zero-point_change_eV": -0.07, "other_saddles_that_slow_it": [{"over_r²SCAN's_highest_eV": {"r²SCAN": -0.01, "HSE06": 0.02, "DD-PBE0": 0.05, "HISS": 0.12}, "imaginary_wavenumber_cm⁻¹": 416, "zero-point_change_eV": -0.19, "prefactor_THz": {"100 °C": 4200.0, "250 °C": 1200.0, "400 °C": 610.0}}, {"over_r²SCAN's_highest_eV": {"r²SCAN": -0.06, "HSE06": -0.05, "DD-PBE0": -0.05, "HISS": -0.04}, "imaginary_wavenumber_cm⁻¹": 89, "zero-point_change_eV": -0.07, "prefactor_THz": {"100 °C": 120.0, "250 °C": 89.0, "400 °C": 78.0}}], "rates": {"100 °C": {"prefactor_THz": 200.0, "log10_of_the_rate_per_second": {"r²SCAN": 2.7, "HSE06": 0.9, "DD-PBE0": 0.1, "HISS": -3.4, "HSE06, relaxed": 1.0}, "range_in_decades": 6.1, "H's_rate_over_D's": 1.1}, "250 °C": {"prefactor_THz": 150.0, "log10_of_the_rate_per_second": {"r²SCAN": 5.8, "HSE06": 4.5, "DD-PBE0": 3.9, "HISS": 1.4, "HSE06, relaxed": 4.5}, "range_in_decades": 4.4, "H's_rate_over_D's": 1.1}, "400 °C": {"prefactor_THz": 130.0, "log10_of_the_rate_per_second": {"r²SCAN": 7.5, "HSE06": 6.4, "DD-PBE0": 6.0, "HISS": 4.1, "HSE06, relaxed": 6.5}, "range_in_decades": 3.4, "H's_rate_over_D's": 1.1}}, "notes": ["Its rates, and H's over D's (in r²SCAN), count the other saddles given too, while the barrier and the prefactor beside them are those of r²SCAN's highest alone. A height over it is from single points at both saddles, as the search left them, with spin tested only at a narrow gap. Relaxed HSE06 takes HSE06's."]}, {"hop": "the proton moves to another O", "saddles_on_the_way": 1, "H_moves_Å": [3.08], "film's_change": {"furthest_move": "O by 1.30 Å", "move_over_0.5_Å": "7 O and 1 Ga", "bonds_broken": "2 Ga–O and 4 Zn–O", "bonds_made": "5 Ga–O and 2 Zn–O"}, "saddle": {"its_unstable_mode_moves_most": "H", "hydrogen": [{"nearest_O_Å": 1.111, "next_O_Å": 1.39, "between_those_O_Å": 2.46, "nearest_O's_metals": "Ga at 1.96 Å (4 O), In at 2.11 Å (5 O), Ga at 2.29 Å (6 O)", "Bader_charge_e": 0.61}], "atoms_within_3.5_Å_of_the_moving_H_xyz": "H 0.00 0.00 0.00; O 1.01 0.06 -0.47; O -1.38 -0.08 0.14; Ga -0.02 0.55 -2.06; In -1.43 -0.58 2.15; O -0.83 2.12 -1.41; In 1.95 -1.82 -0.29; Ga -1.99 1.80 0.28; O -0.77 2.14 1.65; O -0.18 -2.32 2.03; O 0.21 -2.96 -0.91; O -1.58 -0.23 -2.68; Ga 2.85 1.34 -0.07; Zn -2.84 -0.85 -1.38; O 2.37 1.42 1.78; Ga 0.98 2.62 1.73; O 1.45 2.97 -0.17", "imaginary_wavenumber_cm⁻¹": 390}, "end": {"hydrogen_is": "a hydroxyl", "hydrogen": [{"nearest_O_Å": 0.989, "next_O_Å": 1.87, "between_those_O_Å": 2.81, "nearest_O's_metals": "Ga at 2.09 Å (5 O), Ga at 2.09 Å (6 O), In at 2.13 Å (5 O)", "Bader_charge_e": 0.61}]}, "end_over_the_start_eV": {"r²SCAN": 0.66, "HSE06": 0.77, "DD-PBE0": 0.81, "HISS": 1.02, "HSE06, relaxed": 0.75}, "barrier_eV": {"r²SCAN": 0.89, "HSE06": 0.97, "DD-PBE0": 1.02, "HISS": 1.27, "HSE06, relaxed": 0.97}, "barrier's_range_across_methods": {"eV": 0.38, "percent_of_their_mean": 37}, "zero-point_change_eV": -0.15, "rates": {"100 °C": {"prefactor_THz": 2500.0, "log10_of_the_rate_per_second": {"r²SCAN": 3.4, "HSE06": 2.3, "DD-PBE0": 1.6, "HISS": -1.7, "HSE06, relaxed": 2.4}, "range_in_decades": 5.1, "H's_rate_over_D's": 2.8}, "250 °C": {"prefactor_THz": 870.0, "log10_of_the_rate_per_second": {"r²SCAN": 6.4, "HSE06": 5.6, "DD-PBE0": 5.1, "HISS": 2.8, "HSE06, relaxed": 5.6}, "range_in_decades": 3.6, "H's_rate_over_D's": 2.1}, "400 °C": {"prefactor_THz": 500.0, "log10_of_the_rate_per_second": {"r²SCAN": 8.0, "HSE06": 7.4, "DD-PBE0": 7.0, "HISS": 5.2, "HSE06, relaxed": 7.5}, "range_in_decades": 2.8, "H's_rate_over_D's": 1.8}}}]}, {"charge": "−1", "start": {"hydrogen_is": "H on metal", "hydrogen": [{"nearest_O_Å": 2.568, "its_metals": "Ga at 1.60 Å (4 O)", "Bader_charge_e": -0.46}]}, "search": "22 relaxations at neighbouring places, 15 NEBs and 18 saddles", "ionising": "It can give electrons to the conduction band, as it becomes a hydroxyl. In r²SCAN the lowest such way found has its top 1.85 eV over the start. That is only an upper bound, and has no rate, since the band lies well over its true edge at this k-point.", "hops": [{"hop": "H moves among the metals", "saddles_on_the_way": 1, "H_moves_Å": [2.61], "film's_change": {"furthest_move": "O by 0.65 Å", "move_over_0.5_Å": "2 O", "bonds_broken": "1 In–O and 1 Zn–O", "bonds_made": "1 Ga–O"}, "saddle": {"its_unstable_mode_moves_most": "H", "hydrogen": [{"nearest_O_Å": 2.338, "its_metals": "Ga at 1.90 Å (4 O), Zn at 1.93 Å (4 O)", "Bader_charge_e": -0.52}], "atoms_within_3.5_Å_of_the_moving_H_xyz": "H 0.00 0.00 0.00; Ga 1.55 0.17 1.09; Zn 0.45 -1.34 -1.32; O 2.23 -0.49 -0.51; Ga -1.39 0.65 1.85; O 0.28 -0.04 2.40; O -2.51 0.17 0.51; O 0.25 0.06 -2.76; O 1.78 2.02 1.05; O -1.32 -2.11 -1.65; In -2.69 -0.59 -1.49; Ga -0.65 1.68 -2.68; Ga 1.25 3.01 -0.46; O -0.35 3.11 -1.47", "imaginary_wavenumber_cm⁻¹": 138}, "end": {"hydrogen_is": "H on metal", "hydrogen": [{"nearest_O_Å": 2.532, "its_metals": "Zn at 1.59 Å (5 O)", "Bader_charge_e": -0.44}]}, "end_over_the_start_eV": {"r²SCAN": 0.83, "HSE06": 0.86, "DD-PBE0": 0.88, "HISS": 0.96, "HSE06, relaxed": 0.85}, "barrier_eV": {"r²SCAN": 1.11, "HSE06": 1.09, "DD-PBE0": 1.1, "HISS": 1.19, "HSE06, relaxed": 1.09}, "barrier's_range_across_methods": {"eV": 0.1, "percent_of_their_mean": 9}, "repeats": [{"method": "Exact exchange with RPA correlation in our DFT code, on r²SCAN's orbitals, with a screening cutoff of 200 eV and at the same k-point and structures. The program warns of so coarse a mesh, but in one InGaZnO₄ cell a 2×2×2 one moved a level and two barriers by under 0.01 eV (about 1% of a barrier).", "barrier_eV": 1.14}], "zero-point_change_eV": -0.06, "rates": {"100 °C": {"prefactor_THz": 87.0, "log10_of_the_rate_per_second": {"r²SCAN": -1.0, "HSE06": -0.7, "DD-PBE0": -1.0, "HISS": -2.1, "HSE06, relaxed": -0.7}, "range_in_decades": 1.3, "H's_rate_over_D's": 1.5}, "250 °C": {"prefactor_THz": 62.0, "log10_of_the_rate_per_second": {"r²SCAN": 3.1, "HSE06": 3.3, "DD-PBE0": 3.2, "HISS": 2.4, "HSE06, relaxed": 3.3}, "range_in_decades": 1.0, "H's_rate_over_D's": 1.3}, "400 °C": {"prefactor_THz": 53.0, "log10_of_the_rate_per_second": {"r²SCAN": 5.4, "HSE06": 5.6, "DD-PBE0": 5.5, "HISS": 4.9, "HSE06, relaxed": 5.6}, "range_in_decades": 0.7, "H's_rate_over_D's": 1.2}}}, {"hop": "H moves among the metals", "saddles_on_the_way": 2, "H_moves_Å": [3.74], "film's_change": {"furthest_move": "O by 1.67 Å", "move_over_0.5_Å": "3 O and 1 Zn", "bonds_broken": "2 In–O, 1 Ga–O and 2 Zn–O", "bonds_made": "1 In–O and 1 Ga–O"}, "saddle": {"its_unstable_mode_moves_most": "O", "hydrogen": [{"nearest_O_Å": 2.481, "its_metals": "In at 1.80 Å (5 O), In at 2.08 Å (5 O)", "Bader_charge_e": -0.4}], "moving_O's_metals": "In at 2.04 Å (5 O), In at 2.13 Å (5 O), In at 2.54 Å (5 O)", "atoms_within_3.5_Å_of_the_moving_O_xyz": "O 0.00 0.00 0.00; In -2.01 0.29 0.15; In 0.76 -1.76 0.91; In -0.23 -1.30 -2.17; H -0.22 -2.45 -0.79; O 0.10 0.90 -2.63; O 2.30 -1.60 -0.59; O -0.30 -1.24 2.71; Ga -0.55 0.54 2.92; In 1.60 2.45 0.77; O -2.43 -1.65 0.93; O 1.20 1.25 2.61; O -1.97 2.41 -0.59; O -2.12 1.09 2.09; O 3.01 0.91 0.75; Zn -0.53 2.95 -1.69; O 1.49 2.84 -1.28"}, "end": {"hydrogen_is": "H on metal", "hydrogen": [{"nearest_O_Å": 2.399, "its_metals": "In at 1.73 Å (4 O), In at 2.12 Å (5 O)", "Bader_charge_e": -0.39}]}, "end_over_the_start_eV": {"r²SCAN": 0.43, "HSE06": 0.41, "DD-PBE0": 0.41, "HISS": 0.39, "HSE06, relaxed": 0.41}, "barrier_eV": {"r²SCAN": 1.26, "HSE06": 1.3, "DD-PBE0": 1.32, "HISS": 1.43, "HSE06, relaxed": 1.3}, "barrier's_range_across_methods": {"eV": 0.17, "percent_of_their_mean": 13}, "notes": ["It has no rates, as the start or the saddle has another imaginary mode, or the saddle none."]}]}], "note_on_the_runs": "A run of rough relaxations has up to four, with the time of all and the steps of the longest.", "run_times": ["rough r²SCAN relaxations of a search, in our DFT code, 16 runs (172 atoms): 141 to 733 s each on 8 vCPUs (AMD EPYC).", "rough r²SCAN bands, with their saddles and descents, in our DFT code, 79 runs (172 atoms): 119 to 2,405 s each on 8 vCPUs (AMD EPYC, Intel Xeon).", "r²SCAN saddle search and single point, in our DFT code, 6 runs (172 atoms): 268 to 365 s each on 8 vCPUs (AMD EPYC).", "single points in HSE06, DD-PBE0, HISS, with the search for lower states, in our DFT code, 10 runs (172 atoms): 36 to 69 s each on one H200.", "HSE06 saddle search and single point, in our DFT code, 5 runs (172 atoms): 30 to 39 s each on one H200.", "r²SCAN relaxation and single point, in our DFT code, 5 runs (172 atoms): 234 to 289 s each on 8 vCPUs (AMD EPYC).", "HSE06 relaxation and single point, in our DFT code, 5 runs (172 atoms): 21 to 29 s each on one H200.", "the whole cell's rough r²SCAN force constants, by finite differences, in our DFT code, 7 runs (172 atoms): 163 to 209 s each on one H200.", "single point with r²SCAN, then the RPA, in our DFT code, 4 runs (172 atoms): 87 to 91 s each on one H200.", "the whole cell's rough r²SCAN force constants, by finite differences, in our DFT code, 3 runs (172 atoms): 200 to 239 s each on one H100.", "single points in r²SCAN, HSE06, DD-PBE0, HISS, with the search for lower states, in our DFT code, 5 runs (172 atoms): 43 to 57 s each on one H100."]}